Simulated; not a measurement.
{"formula": "Ba2GeF8", "space_group": "C2/m", "property": "orbital make-up of the electronic states", "method": {"name": "r²SCAN, with Löwdin's projections of the states", "program": "our DFT code", "known_error": "In our tests on 61 crystals, our DFT code and VASP agreed within 0.05 eV on a centre and 1 point on a share nine times in ten, but another choice of orbitals often changes a share by 10 to 60% of itself, and typically moves a centre by 0.1 eV, or by 0.3 for an early metal's d and 0.7 for a metal's p."}, "notes": ["Our DFT code projects the states on free atoms' orbitals, made orthogonal by Löwdin's method, and our own script averages over energy, so counts and shares are approximate.", "A shell's centre is the mean energy of the middle 80% of its filled states, over all its element's atoms, and its marks are the means around their 10% and 90% points. Its count includes its share of the bonds, so a formally empty shell has one too.", "What a shell has below the lowest energy that is counted, as in the 2s bands of N, O and F, is left out, so its count can be short.", "Energies are from the valence-band top, and states are counted down to −12 eV, or −17 for Ba 5p and Ge 4s. A shell may have gaps between its marks, so its centre is a mean and needn't be a level. Weight in a distant band can pull a mark far out, and the centre too.", "The shares of the highest filled and the lowest empty state are means over any states that are degenerate with them. Those within 0.3 eV can differ, since a flatter band nearby can outweigh that state.", "The empty d shell of Ba is projected on for the shares, and not for the counts.", "The d shell of Ba is wide enough to take in part of the neighbours' states, so its weight in the filled states can be too high.", "These states are calculated without spin–orbit coupling, which would split Ba 5p.", "The remaining notes are on the crystal's structure and ground state.", "The gap of a halide in r²SCAN is typically 25 to 35% too narrow, by our tests."], "caution": "Some of these results are doubtful; see the notes after them.", "structure": {"cell": {"a": 6.27, "b": 15.02, "c": 4.662, "beta": 130.12}, "sites": [["Ba", "4g", 0, 0.339, 0], ["Ge", "2a", 0, 0, 0], ["F", "4h", 0, 0.2421, 0.5], ["F", "4i", 0.2245, 0, 0.8837], ["F", "8j", 0.2138, 0.0869, 0.3311]], "relaxed_in": "r²SCAN", "starting_structure": "a calculated one from the Alexandria database"}, "values": {"filled_shells": {"Ba 5p": {"electrons_per_atom": 5.9, "centre_eV": -8.5, "lower_mark_eV": -8.7, "upper_mark_eV": -7.3}, "Ge 4s": {"electrons_per_atom": 0.5, "centre_eV": -6.64, "lower_mark_eV": -7.7, "upper_mark_eV": -6.5}, "Ge 4p": {"electrons_per_atom": 0.7, "centre_eV": -4.05, "lower_mark_eV": -4.3, "upper_mark_eV": -3.3}, "F 2p": {"electrons_per_atom": 5.7, "centre_eV": -1.56, "lower_mark_eV": -4.1, "upper_mark_eV": -0.3}}, "shares_within_0.3_eV_of_the_valence_band_top_percent": {"F 2p": 96, "Ba 5d": 2, "the rest": 2}, "shares_within_0.3_eV_of_the_conduction_band_bottom_percent": {"Ge 4s": 27, "F 2p": 15, "Ba 5d": 2, "the rest": 56}, "shares_of_the_highest_filled_state_percent": {"F 2p": 97, "Ba 5d": 1, "the rest": 2}, "shares_of_the_lowest_empty_state_percent": {"Ge 4s": 24, "F 2p": 13, "Ba 5d": 1, "the rest": 63}}, "ground_state": {"method": "r²SCAN", "program": "our DFT code", "energy_above_hull_meV_per_atom": 19, "magnetic_order": "none"}, "notes_on_the_results": {"notes": ["The highest energy at which Ba 5p holds most of the states is −8.22 eV, and the next band begins 1.30 eV above that.", "The rest of the states lies in shells that aren't named, such as most elements' outer s, or in no orbital, as between the atoms. At the conduction-band bottom it is so large that the named shells are a poor description. Most metals' empty p shells aren't projected on, so their neighbours' counts and shares take in part of that weight."]}, "run_times": {"this_property": ["Our DFT code, r²SCAN single point with density of states, 2 runs (11 atoms, 6×6×6 k-mesh, 13×13×13 k-mesh for the density of states): 27 to 37 s each on 16 vCPUs (AMD EPYC).", "Of these, the runs added for the analysis of the shells (methods run: r²SCAN) used 7.2 vCPU-minutes.", "Of these, the runs added for the analysis of the band edges (methods run: r²SCAN) used 9.9 vCPU-minutes.", "A calculation may also rest on runs that weren't added for it."]}}